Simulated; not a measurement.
{"formula": "Rb2CaPuO6", "space_group": "Fm-3m", "property": "Bader charges", "method": {"name": "r²SCAN, with Bader's analysis of the density", "program": "our DFT code", "known_error": "In our tests on over 100 crystals, our DFT code's and VASP's mean charges of an element differed by 0.01 e in the median, and by about 0.3 e at most, in perchlorates, where our DFT code's match a calculation with all the electrons."}, "notes": ["A Bader charge is not an oxidation state: in a salt it's usually smaller, and in an alloy it also counts how the atoms share the space.", "Our own script averages the atoms' charges, and gives any maximum of the density on a bond between two like atoms of a non-metal or metalloid to those atoms.", "The values leave out spin–orbit coupling.", "The remaining notes are on the crystal's structure and ground state.", "The ground state's two gaps alone don't show whether spin–orbit coupling has inverted the bands.", "Where empty 5f levels set the gap, that in r²SCAN can be far narrower than a hybrid functional's, and we haven't tested it against measurement.", "With spin–orbit coupling a gap in r²SCAN is usually too narrow, unless the bands are inverted, so it needn't be nearer the real one than the gap without."], "structure": {"cell": {"a": 8.636}, "sites": [["Rb", "8c", 0.25, 0.25, 0.25], ["Ca", "4a", 0, 0, 0], ["Pu", "4b", 0.5, 0.5, 0.5], ["O", "24e", 0.2725, 0, 0]], "relaxed_in": "r²SCAN", "starting_structure": "a calculated one from the Alexandria database"}, "values": {"mean_charges_e": {"Rb": 0.86, "Ca": 1.63, "Pu": 2.81, "O": -1.03}, "mean_basin_volumes_Å3": {"Rb": 22.9, "Ca": 12.0, "Pu": 12.2, "O": 15.2}}, "ground_state": {"method": "r²SCAN", "program": "our DFT code", "energy_above_hull_meV_per_atom": 44, "magnetic_order": "none"}, "run_times": {"this_property": ["Our DFT code, r²SCAN single point with Bader charges (10 atoms, 6×6×6 k-mesh): 10 s on 4 vCPUs (Intel Xeon)."]}}